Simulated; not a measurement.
{"formula": "Be2Si2AsP3", "space_group": "C2", "property": "elastic stiffness", "method": {"name": "r²SCAN, from the stresses under strains of about 1% with the atoms relaxed, at 0 K", "program": "dft", "known_error": "In our tests of r²SCAN on semiconductors and insulators without moments, the bulk modulus was typically 6% from the measured one (167 crystals), and the shear modulus 4%, mostly too high (57)."}, "notes": ["The constants are the independent ones, in Voigt's notation, with x along a and y in the plane of a and b.", "The first three moduli are a polycrystal's, as Hill's means of Reuss's and Voigt's bounds, and they give the sound speeds and the Debye temperature. The hydrostatic bulk modulus is a single crystal's, in the limit of zero pressure. The minimum conductivity is Cahill's estimate of what vibrations alone would carry in the same solid fully disordered, at high temperature, and isn't the crystal's.", "An elastically stable crystal can still have unstable vibrations.", "The remaining notes are on the crystal's structure and ground state.", "The gap in r²SCAN is typically 20 to 30% too narrow, by our tests."], "values": {"bulk_modulus_GPa": 95.6, "shear_modulus_GPa": 73.2, "young_modulus_GPa": 175, "poisson_ratio": 0.2, "elastically_stable": true, "elastic_constants_GPa": {"C11": 194, "C12": 58.7, "C13": 37.8, "C22": 169, "C23": 58.4, "C33": 189, "C44": 87.8, "C55": 67.2, "C66": 88.6, "C15": -15.7, "C25": 1.3, "C35": 16.5, "C46": 0.5}, "density_g_per_cm3": 2.92, "hydrostatic_bulk_modulus_GPa": 95.6, "bulk_modulus_bounds_GPa": [95.6, 95.6], "shear_modulus_bounds_GPa": [71.3, 75.1], "universal_anisotropy_index": 0.27, "bulk_over_shear_modulus": 1.31, "young_moduli_along_x_y_z_GPa": [167, 139, 162], "linear_compressibilities_along_x_y_z_per_TPa": [3.39, 3.52, 3.55], "longitudinal_sound_speed_km_per_s": 8.14, "transverse_sound_speed_km_per_s": 5.01, "mean_sound_speed_km_per_s": 5.53, "debye_temperature_K": 637, "minimum_lattice_thermal_conductivity_W_per_m_K": 1.5}, "structure": {"cell": {"a": 11.519, "b": 5.168, "c": 5.173, "beta": 116.53}, "sites": [["Be", "4c", 0.128, 0, 0.8702], ["Si", "4c", 0.1268, 0.4868, 0.3824], ["As", "2a", 0, 0.761, 0], ["P", "2b", 0, 0.2283, 0.5], ["P", "4c", 0.25, 0.2424, 0.2379]], "relaxed_in": "r²SCAN", "starting_structure": "a calculated one from the Open Quantum Materials Database"}, "ground_state": {"method": "r²SCAN", "program": "dft", "energy_above_hull_meV_per_atom": 4, "magnetic_order": "none"}, "run_times": {"this_property": ["r²SCAN relaxation in a fixed cell for the elastic constants, 4 runs (8 atoms, 128 k-points): from 18 s (4 steps) to 21 s (5 steps) on 4 vCPUs (AMD EPYC), summing to 76 s.", "r²SCAN relaxation in a fixed cell for the elastic constants, 4 runs (8 atoms, 128 k-points, 4 steps): 10 to 23 s each on 16 vCPUs, summing to 58 s.", "Together these used 21 vCPU-minutes."]}}